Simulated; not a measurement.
{"step": "MoHCp(CO)3* → MoCp(CO)3* + H*", "covered_by": "H*, 20 in the cell, or 11.4 a nm²", "abbreviations": {"Cp": "cyclopentadienyl, C5H5"}, "face": "Mo(110)", "about": "Part of a network of reactions for the thermal atomic layer deposition of Mo on itself. The slab was cut from the crystal at rev-vdW-DF2's lattice (a = 3.149 Å), and is 6.7 Å thick, with its lowest 50% of atoms held. In rev-vdW-DF2's tests of this slab with Cl, CO and an adatom, a finer k-mesh than the energies' moved an energy of adsorption by up to 0.03 eV (1.5%), a wider cell (where the site was the same) by 0.02 eV (0.8%), and more held layers by 0.02 eV (0.9%), where the percentages are of those energies' mean size. ", "method": "Plane-wave PAW DFT in our DFT code. rev-vdW-DF2 made the structures and vibrations, from starts that learned potentials proposed, and r²SCAN+rVV10, optB88-vdW and RPBE are single points on those structures. optB88-vdW is close kin to rev-vdW-DF2, so their agreement shows little. RPBE has no dispersion, so it binds large fragments too weakly, to the slab and to each other. A star marks what is adsorbed. Energies are electronic, with no zero-point energy unless they say so. PET-MAD ran with D3 dispersion. The slab is Mo100, with its lowest 50 atoms held, in a cell of 1.75 nm² by 25 Å, with a dipole correction. Its k-mesh is 2×2 shifted for structures and 3×3 for energies, which are extrapolated from a Gaussian smearing of 0.2 eV. Each energy had a search for lower electronic states. rev-vdW-DF2's also tested for a magnet, and the other methods have spin only where it found one. In a bond or a structure the slab's atoms are marked (s) and the layer's (l), and z is from the slab's highest atom under the layer alone. Atoms count as bonded within 1.22 times the sum of their covalent radii plus 0.1 Å, and hollows of different stacking aren't told apart. Wavenumbers are with the slab held still, so by the reduced mass the stretch of a bond to one of its atoms is too low, by up to about half where that atom is much the lighter. The layer is held still too, so the stretch of a heavy atom's bond to one of its light atoms can be several times too low. The layer's copies are spectators, and whatever the equation names is added to them. Every structure has that same count, which stay whole on the slab but are arranged anew, and its energy is taken against the layer alone, as its own search arranged it, which needn't be the lowest way. What is added can squeeze the spectators into the rest of a small cell, which can cost more than on a wide face at this coverage. Only a metal atom that is added, bare or in a complex, may bond to spectators, and not if one of its ligands is their like. Any other bond to one counts as another species, and so as another step. Whether such a layer would form, or last at a process's temperature, isn't tested here. Each reactant and product is at its lowest found, in a cell of its own with the whole layer. But MoHCp(CO)3* was sought by landing the free molecule, so a lower form may lie behind a barrier. A path may pass through such a form, and the values still count from the given one.", "the_layer_alone_in_rev-vdW-DF2": {"copies_by_their_bonds": {"H to 3 Mo": 20}}, "search": "The learned potential PET-MAD began 18 scans and 40 guesses with the bonds half made, tried tops in 64 further arrangements of the spectators, and refined the lowest. Another search began from a low pose of MoHCp(CO)3* that DFT had relaxed. DFT tried only the lowest few paths, and a lower one may exist. Moves between sites, of the spectators too, are taken to be faster than the step.", "known_errors": ["Against 15 barriers of small molecules on Ru, Rh, Ir and NiAl, derived from measurements (three are those of functionals that match molecular beams, one of them RPBE), the mean absolute error was 0.41 eV (46% of the mean size) in rev-vdW-DF2, 0.50 (55%) in r²SCAN+rVV10, 0.35 (39%) in optB88-vdW and 0.16 (18%) in RPBE. On average rev-vdW-DF2 put the 7 from the gas 0.56 eV (77%) too low, the 5 splittings on the surface 0.29 eV (31%) too low and the 3 recombinations 0.28 eV (22%) too high. In rev-vdW-DF2, 29 differences between them of over 0.2 eV (0.87 on average) were 58% off, and 86% had the right sign. So rev-vdW-DF2 missed our pass mark (0.2 eV and 25%, with differences under 50% off and 85% right in sign). RPBE met it. Trends between faces are barely tested. No measured case had a halogen, a precursor or a large ligand, or was on Mo or a silicide.", "In all 26 whole reactions that were checked against tabulated enthalpies (of metal halides, carbonyls and RuO₄), all four methods put the way from the gaseous precursor to the film too far uphill, by a mean 1.6 to 1.9 eV a molecule (47% to 57% of the mean size). Their spread doesn't show this error, and how it's shared among the steps is unknown.", "That check is of clean faces. Among spectators only two values were checked, water's binding among O on Ru and CO's barrier to burning among O on Rh (with 0.44 of a layer, against the measured 0.5), and the mean absolute error was 0.18 eV (20% of the mean size) in rev-vdW-DF2, 0.33 (37%) in r²SCAN+rVV10, 0.18 (21%) in optB88-vdW and 0.27 (30%) in RPBE. These are too few for a pass.", "A lower arrangement may exist. A fragment that is no step's reactant has seldom had such a start.", "Of 161 random states and tops on covered faces, a search twice as long from another seed found one lower by over 0.1 eV for 29 (18%), by 1.12 eV at most, and only a higher one for 25. It found one for 1 of the 2 that had none.", "In 14 random cases with no spin in the narrower cells, VASP's r²SCAN+rVV10 gave the saddles' heights over their two ends within 0.008 eV of this program's on average (1.0% of their mean size), and 0.04 eV at worst."], "outcome": "The top is a saddle that was converged on DFT's forces, with a negative curvature along its mode. DFT relaxations from its two sides gave the structures before and after it. Those could stop at 0.05 eV/Å, so either may be a shelf and no true minimum.", "top_above_the_reactants_eV": {"covered": {"rev-vdW-DF2": 0.01, "r²SCAN+rVV10": 0.0, "optB88-vdW": 0.01, "RPBE": 0.0, "range": "0.01 eV, of values near zero (0.01 eV without RPBE)"}, "clean": {"rev-vdW-DF2": 0.01, "r²SCAN+rVV10": 0.01, "optB88-vdW": 0.01, "RPBE": 0.01}}, "top_above_the_free_molecule_eV": {"covered": {"rev-vdW-DF2": -4.62, "r²SCAN+rVV10": -5.12, "optB88-vdW": -4.31, "RPBE": -1.82, "range": "3.30 eV, 83% of their mean size (0.81 eV without RPBE)", "signs": "agree"}, "clean": {"rev-vdW-DF2": -5.47, "r²SCAN+rVV10": -5.97, "optB88-vdW": -5.22, "RPBE": -2.88}}, "rise_of_the_top_from_the_clean_face_eV": {"rev-vdW-DF2": 0.85, "r²SCAN+rVV10": 0.85, "optB88-vdW": 0.91, "RPBE": 1.06, "range": "0.21 eV, 23% of their mean size (0.06 eV without RPBE)", "signs": "agree"}, "entrance": "PET-MAD pressed the molecule through the layer onto the slab and lifted it off in several ways, and DFT relaxed only the highest point of the lowest one or two, with the height of its centre held and springs that keep its bonds from stretching far, which can raise it. A point whose layer then moved by over 0.8 Å is passed over, so the easiest way in may be lower. It lay 3.7 Å from the slab, and at -0.39 eV against the free molecule in rev-vdW-DF2. So no clear barrier over the gas was seen, but the potential may hide one further in.", "rates": {"about": "By transition-state theory, at kT/h over the highest in free energy of the top and the two sides, with no tunnelling, diffusion or count of equivalent paths. Where two fragments meet, a constant is per site, and is to be multiplied by both coverages. The adsorbate's atoms vibrate harmonically on a rigid slab, with imaginary modes and those under 50 cm⁻¹ raised to that, which understates the entropy of what is loosely bound. They leave out the layer's own vibrations and the entropy of its arrangements. The products apart have no energy here, so no rise to them is counted.", "°C": [200, 300, 400], "forward": {"rev-vdW-DF2_zero_point_change_to_the_top_eV": -0.03, "rev-vdW-DF2_prefactor_over_the_top_at_300_°C_per_s": "8.4e+12", "log10_rate_constant_per_s": {"rev-vdW-DF2": [13.0, 13.1, 13.1], "r²SCAN+rVV10": [13.0, 13.1, 13.1], "optB88-vdW": [13.0, 13.1, 13.1], "RPBE": [13.0, 13.1, 13.1], "range": [0.0, 0.0, 0.0], "range_without_RPBE": [0.0, 0.0, 0.0]}}, "from_the_gas": {"about": "Of an ideal gas that is trapped at every collision, and then either leaves or takes this step, on 15 sites a nm². It assumes a free way to where the path begins, which may be a ready hole in the layer, so the real chance may be orders of magnitude lower.", "collisions_per_site_and_s_at_10_Pa": [5100.0, 4700.0, 4300.0], "log10_chance_per_collision_if_the_way_in_is_free": {"rev-vdW-DF2": [0.0, 0.0, 0.0], "r²SCAN+rVV10": [0.0, 0.0, 0.0], "optB88-vdW": [0.0, 0.0, 0.0], "RPBE": [0.0, 0.0, 0.0], "range": [0.0, 0.0, 0.0], "range_without_RPBE": [0.0, 0.0, 0.0]}}}, "in_rev-vdW-DF2": {"apart": {"MoHCp(CO)3*": "Mo to 4 Mo; C to 3 Mo (×3); O to 1 Mo (×2); O to 2 Mo; H to 2 Mo", "H*": "H to 3 Mo"}, "along_the_path": {"before": {"eV_against_the_top_on_the_structures_mesh": -0.01, "parting_Mo1–H18_Å": 2.09, "bonded": "Mo to 4 Mo; C to 3 Mo (×3); O to 1 Mo (×2); O to 2 Mo; H to 2 Mo"}, "top": {"eV_against_the_top_on_the_structures_mesh": 0.0, "parting_Mo1–H18_Å": 2.32, "bonded": "Mo to 4 Mo; C to 3 Mo (×3); O to 1 Mo (×2); O to 2 Mo; H to 2 Mo"}, "after": {"eV_against_the_top_on_the_structures_mesh": -0.1, "parting_Mo1–H18_Å": 3.02, "bonded": "Mo to 4 Mo; C to 3 Mo (×3); O to 1 Mo (×2); O to 2 Mo; H to 3 Mo"}}, "at_the_top": {"bonds_to_the_slab_Å": {"Mo1–Mo(s)": [2.71, 2.93, 2.93, 3.29], "C12–Mo(s)": [2.15, 2.25, 2.28], "O13–Mo(s)": [2.08], "C14–Mo(s)": [2.13, 2.23, 2.3], "O15–Mo(s)": [2.16], "C16–Mo(s)": [2.11, 2.26, 2.35], "O17–Mo(s)": [2.14, 2.24], "H18–Mo(s)": [1.87, 1.94]}, "own_bonds_Å": {"Mo1–C2": 2.33, "Mo1–C4": 2.33, "C2–C4": 1.42, "Mo1–C6": 2.33, "C4–C6": 1.42, "Mo1–C8": 2.34, "C6–C8": 1.43, "Mo1–C10": 2.34, "C2–C10": 1.43, "C8–C10": 1.42, "Mo1–C12": 2.12, "C12–O13": 1.31, "Mo1–C14": 2.28, "C14–O15": 1.29, "Mo1–C16": 2.07, "C16–O17": 1.36}, "bader_charge_e": -2.82, "bader_charges_e": {"Mo1": 1.25, "C2": -0.11, "C4": -0.1, "C6": -0.12, "C8": -0.12, "C10": -0.12, "C12": -0.11, "O13": -1.06, "C14": -0.04, "O15": -1.07, "C16": -0.22, "O17": -1.07}, "work_function_eV": {"the_layer_alone": 4.84, "with_it": 4.34}, "wavenumbers_cm-1": "304i 42 67 91 141 156 162 172 197 293 309 319 332 337 340 352 359 366 377 391 402 454 485 513 571 592 596 812 821 823 835 852 904 925 998 1006 1047 1058 1083 1112 1134 1178 1241 1249 1313 1348 1356 1413 1419 3136 3142 3149 3156 3162", "to_the_nearest_spectators_Å": ["O15–H(l) 2.51", "O17–H(l) 2.53", "C12–H(l) 2.55"], "structure_Å": "Mo1 0.00 0.00 2.19; C2 -0.49 1.17 4.14; H3 -0.87 2.19 4.09; C4 -1.27 -0.02 4.14; H5 -2.36 -0.08 4.08; C6 -0.38 -1.13 4.19; H7 -0.66 -2.18 4.15; C8 0.96 -0.62 4.23; H9 1.86 -1.22 4.24; C10 0.89 0.80 4.20; H11 1.73 1.49 4.19; C12 0.21 1.99 1.50; O13 0.36 3.15 2.09; C14 0.71 -2.06 1.51; O15 0.48 -3.15 2.17; C16 -1.89 -0.11 1.35; O17 -3.20 -0.16 1.70; H18 2.15 0.15 1.31; Mo(s) -0.63 -1.32 -0.10; Mo(s) -1.31 1.38 -0.04; Mo(s) 2.16 -1.37 0.12; Mo(s) 1.44 1.19 -0.07; Mo(s) 0.43 3.79 0.11; Mo(s) 0.45 -3.88 0.14; Mo(s) -3.25 -1.53 0.06; Mo(s) -4.07 1.13 0.09; H(l) 1.81 -4.94 1.02; H(l) -5.62 0.21 1.08; H(l) 2.69 2.23 0.93"}}, "doubts": ["Some of these results are doubtful; see the notes after them."], "notes_on_the_results": {"doubts": ["On PET-MAD 6 of 56 starts of MoHCp(CO)3* broke up, so it may split where it reaches the slab, as most of those starts put it in a ready hole in the layer. Its state is only the lowest that stayed whole.", "In rev-vdW-DF2 1 of 4 starts of MoHCp(CO)3* on the clean face didn't stay as they were. The lowest of those became MoCp(CO)3* + H*, 1.11 eV below the given state, which may be short-lived.", "On PET-MAD 49 of 112 starts of MoHCp(CO)3* on the clean face broke up, so it may split as it lands. Its state is only the lowest that stayed whole."]}, "run_times": ["a search for a fragment's layers with the learned potential PET-MAD (142 atoms): 2,122 s on 16 vCPUs (AMD EPYC).", "anneals by molecular dynamics, and relaxations with a learned potential, and not DFT (120 atoms): 104 s on one shared H100.", "relaxations with a learned potential, and not DFT (120 atoms): 1 s on one shared H100.", "rev-vdW-DF2 relaxation of a slab in our DFT code, 4 runs (120 atoms): 72 to 83 s each on 16 vCPUs (AMD EPYC).", "rev-vdW-DF2 single point on a slab in our DFT code, with a search for lower electronic states, 4 runs (120 to 138 atoms): 46 to 913 s each on 16 vCPUs (AMD EPYC, Intel Xeon).", "a search for a fragment's poses with the learned potential PET-MAD (118 atoms): 1,747 s on 16 vCPUs (AMD EPYC).", "a search for a step's saddles with the learned potential PET-MAD, 3 runs (118 to 138 atoms): 792 to 2,648 s each on 16 vCPUs (AMD EPYC, Intel Xeon).", "a search for a fragment's poses among spectators with the learned potential PET-MAD (138 atoms): 1,315 s on 16 vCPUs (AMD EPYC).", "rev-vdW-DF2 search for a saddle and its ends in our DFT code, with the learned potential PET-MAD choosing the steps, 2 runs (138 atoms): 1,954 to 2,555 s each on 16 vCPUs (AMD EPYC, Intel Xeon).", "r²SCAN+rVV10 single point on a slab in our DFT code, with a search for lower electronic states, 2 runs (120 to 138 atoms): 276 to 664 s each on 16 vCPUs (AMD EPYC, Intel Xeon).", "optB88-vdW single point on a slab in our DFT code, with a search for lower electronic states, 2 runs (120 to 138 atoms): 72 to 393 s each on 16 vCPUs (AMD EPYC, Intel Xeon).", "RPBE single point on a slab in our DFT code, with a search for lower electronic states, 2 runs (120 to 138 atoms): 81 to 128 s each on 16 vCPUs (AMD EPYC, Intel Xeon).", "rev-vdW-DF2 force constants of an adsorbate by finite differences in our DFT code, 3 runs (138 atoms): 2,000 to 2,618 s each on 16 vCPUs (Intel Xeon)."]}